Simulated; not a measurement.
{"what": "Modifying a surface, as before an etch: added F, on bare Mo(211)", "coverage": "16 F atoms in the cell, which is 16.5 per nm², or 2 for each (1×1) cell of the unreconstructed face", "series": "The coverage changes, through 1, 2, 4, 6, 8, 12, 16 and 24 in the cell.", "method": "Plane-wave PAW DFT in our DFT code, with a smooth cutoff centred on 570 eV, a shifted 3×4 mesh, a dipole correction, and Gaussian smearing of 0.2 eV, extrapolated to zero. Slabs and gases were relaxed in r²SCAN+rVV10. RPBE and rev-vdW-DF2 are single points on the r²SCAN+rVV10 structures and lattice, and of those only rev-vdW-DF2 has dispersion. The cell keeps the untreated lattice, so a modified layer can be strained. Energies have no zero-point, thermal or spin–orbit terms, and none is a barrier. Each slab's energy had a search for lower electronic states, spin-polarised ones included. Each gas is the lowest of a few shapes, in each functional's own lowest spin, which needn't be the measured ground state.", "starting_surface": "Mo₆₄, over 96.8 Å². The slab was cut from the bulk crystal, with 8 atomic layers. The lowest 3 are held at the bulk's places.", "search": "Basin hopping with short anneals, on the learned potentials PET-MAD-XS and PET-MAD-S (1.6), which have no spin, tried 25,954 structures, with the added atoms on the surface, in its bonds and beneath it. The lowest structures with other added elements were also tried here, first on a learned potential. The structure shown was missed by this coverage's own search, and made from the lowest with another element in the added one's place. The surface's own atoms could move, but none was added or lost. A structure didn't count if a molecule had come off, if two like added atoms had bonded, if one lay among the held atoms, or if it stood over 6 Å above the starting top. DFT calculated 9 of them and relaxed 7, with PET-MAD-S choosing the optimiser's steps. 8 others went uncalculated, for want of time. The lowest in this cell needn't be the real surface's form, nor one that it can reach.", "known_errors": "This kind's check against measurements passed for structures, and missed for energies and levels. In r²SCAN+rVV10, 25 bond lengths of adatoms on metals, Si and Ge were off by a mean 1.3% (0.03 Å), and the commonest site was right in all 30 layers, though for I on Ni(100) the lowest structure was a rebuilt one, and not the measured overlayer. It overbound H, O, Cl and I on metals by a mean 12% of the bond to the free atom (0.41 eV in 14 cases, against a mark of 8%), and by 28% in the four with a halogen. On those 14, rev-vdW-DF2 erred by 12% and RPBE by 5%. They take the lowest calculated coverage, which can be below the measured one. In r²SCAN+rVV10, eight changes of a work function, ionisation energy or electron affinity were off by a mean 38% (0.51 eV, against a mark of 25%), and 11 of 12 measured signs were right. The largest error was 87% (2.6 eV), for O on diamond, where the search found a rebuilt layer that the real surface needn't have. Against nine measured enthalpies of reactions among main-group gases, the bare electronic energies were off by a mean 2% (0.16 eV) in r²SCAN+rVV10, 8% in RPBE, 5% in rev-vdW-DF2 and 2% in HSE06. Against four of tungsten's fluorides, which also lack spin–orbit coupling, r²SCAN+rVV10 overbound by a mean 7% (0.9 eV). Removal energies haven't been checked against measurements, and aren't etch rates. They can jump by several eV between coverages, with how well the hole heals. Of about 1,600 whose remaining atoms another calculation also reached, a fifth were over 10% lower with the rest in its lowest known form. RPBE's removal energies can be far below the others'. In one test each on Si, TiN and HfO₂, relaxing the slabs in RPBE at its own volume raised them by 1, 5 and 19% (up to 0.65 eV), which closed under a fifth of that difference. A second search, twice as hard and from another seed, ended over 0.05 eV a cell above or below the first in 3 of 78 plain overlayers, and in 33 of 76 rebuilt layers. Those 33 differed by a median 3% of the mean reaction energy (0.04 eV), and four by over 10%. On the same structures and one k-point, VASP differed from our DFT code by a mean 0.7% in both 173 reaction energies (0.01 eV) and 100 removal energies (0.03 eV).", "doubts": ["Some of these results are doubtful; see the notes after them."], "lowest_structure_in_r²SCAN+rVV10": "The added atoms lie on the surface, and break none of its back bonds.", "reaction_energies_eV (negative is downhill)": [{"reaction": "1/2 F₂(g) → F(surface)", "mean_from_the_starting_surface": {"r²SCAN+rVV10": -4.15, "RPBE": -3.44, "rev-vdW-DF2": -3.85}, "methods_on_its_sign": "they agree", "mean_from_12_to_16_in_the_cell": {"r²SCAN+rVV10": -3.25, "RPBE": -2.47, "rev-vdW-DF2": -2.98}}, {"reaction": "F(g) → F(surface)", "mean_from_the_starting_surface": {"r²SCAN+rVV10": -5.01, "RPBE": -4.42, "rev-vdW-DF2": -5.03}, "methods_on_its_sign": "they agree"}, {"reaction": "HF(g) → F(surface) + 1/2 H₂(g)", "mean_from_the_starting_surface": {"r²SCAN+rVV10": -1.34, "RPBE": -0.74, "rev-vdW-DF2": -1.14}, "methods_on_its_sign": "they agree"}], "taking_off_an_atom": {"about": "The energy to take one atom of the surface into the gas, alone or with ligands from within 5 Å. PET-MAD-S ranked up to 12 unlike atoms that have enough within that reach, mostly with only their own and the nearest others, and DFT relaxed what the easiest of those left behind. That had no further search, so each value is an upper bound on its reaction's energy in this cell. A lone atom was taken from a modified site. Bonds and moves are net changes, since a like atom can drop into the hole. Only these products were tried.", "from_this_surface": [{"leaves_as": "Mo(g)", "its_unpaired_electrons_in_r²SCAN+rVV10": 6, "energy_eV": {"r²SCAN+rVV10": 7.47, "RPBE": 6.82, "rev-vdW-DF2": 8.16}, "methods_on_the_sign": "they agree", "bonds_cut": {"Mo–Mo": 7, "Mo–F": 1}, "net_bonds_gained_by_the_rest": {"Mo–F": 2}, "atoms_tried": 3, "largest_move_of_the_rest_Å": 0.77, "doubts": ["Some of these results are doubtful; see the notes after them."], "notes_on_the_results": {"doubts": ["It's magnetic in r²SCAN+rVV10 (1.9 μB over all atoms) but hardly or not at all in RPBE, so that may be r²SCAN's known excess of magnetism."]}}, {"leaves_as": "MoF₄(g)", "its_unpaired_electrons_in_r²SCAN+rVV10": 2, "energy_eV": {"r²SCAN+rVV10": 4.38, "RPBE": 1.24, "rev-vdW-DF2": 3.81}, "methods_on_the_sign": "they agree", "bonds_cut": {"Mo–Mo": 5, "Mo–F": 4}, "net_bonds_gained_by_the_rest": {"Mo–F": 1}, "its_ligands": "It had 4 of its 4 ligands already.", "atoms_tried": 4, "largest_move_of_the_rest_Å": 1.07, "doubts": ["Some of these results are doubtful; see the notes after them."], "with_the_rest_in_its_lowest_known_form": {"about": "Another calculation reached a lower structure of the remaining atoms, by taking Mo off the surface with added F (12 in the cell). Getting there from this one may take several hops, which weren't calculated.", "energy_eV": {"r²SCAN+rVV10": 3.5, "RPBE": 0.29, "rev-vdW-DF2": 2.91}, "doubts": ["Some of these results are doubtful; see the notes after them."], "notes_on_the_results": {"doubts": ["It's magnetic in r²SCAN+rVV10 (1.5 μB over all atoms) but hardly or not at all in RPBE, so that may be r²SCAN's known excess of magnetism."]}}, "notes_on_the_results": {"doubts": ["It's magnetic in r²SCAN+rVV10 (1.6 μB over all atoms) but hardly or not at all in RPBE, so that may be r²SCAN's known excess of magnetism."]}}, {"leaves_as": "MoF₆(g)", "its_unpaired_electrons_in_r²SCAN+rVV10": 0, "energy_eV": {"r²SCAN+rVV10": 4.64, "RPBE": 0.7, "rev-vdW-DF2": 3.42}, "methods_on_the_sign": "they agree", "bonds_cut": {"Mo–Mo": 5, "Mo–F": 10}, "net_bonds_gained_by_the_rest": {"Mo–F": 3}, "its_ligands": "It had 4 of its 6 ligands, but by the net change it left 1 of those behind, and took 3 from other atoms.", "atoms_tried": 4, "largest_move_of_the_rest_Å": 1.16}], "from_the_starting_surface": [{"leaves_as": "Mo(g)", "its_unpaired_electrons_in_r²SCAN+rVV10": 6, "energy_eV": {"r²SCAN+rVV10": 7.0, "RPBE": 6.47, "rev-vdW-DF2": 7.65}, "methods_on_the_sign": "they agree", "bonds_cut": {"Mo–Mo": 5}, "atoms_tried": 3, "largest_move_of_the_rest_Å": 0.06, "doubts": ["Some of these results are doubtful; see the notes after them."], "notes_on_the_results": {"doubts": ["It's magnetic in r²SCAN+rVV10 (1.6 μB over all atoms) but hardly or not at all in RPBE, so that may be r²SCAN's known excess of magnetism.", "In r²SCAN+rVV10 the program warned of: unconfirmed state.", "In RPBE the program warned of: unconfirmed state.", "In rev-vdW-DF2 the program warned of: unconfirmed state."]}}]}, "the_modified_layer": {"about": "All in r²SCAN+rVV10, as means over each group. For the surface's own atoms, two numbers are the values before and after the modification. Bonds are judged by distance. A back bond joins two of the starting surface's atoms, other than H and terminal groups, and counts as broken once it's 25% longer or another atom has gone into it. ICOHP (more negative for a stronger covalent bond, and not a bond energy) and the bond order ICOBI come from our DFT code's own, still provisional projection, and compare only between bonds of the same elements. Bader's charges are left out where their basins are in doubt. Löwdin's depend on the projection, and show only trends.", "added_atoms": [{"atoms": "16 F, bonded to 2 Mo", "height_over_those_Å": 1.4, "Bader_charge_e": -0.66, "Löwdin_charge_e": -0.44, "F–Mo": {"length_Å": 2.067, "range_Å": [2.03, 2.13], "ICOHP_eV": -2.92, "ICOBI": 0.32}}], "lowest_and_highest_added_atom_over_the_starting_top_Å": [0.91, 1.88], "mean_distance_to_the_nearest_like_added_atom_Å": {"F": 2.56}, "the_surface's_atoms": [{"atoms": "8 Mo, bonded to 1 F of the added atoms", "rise_Å": -0.02, "Bader_charge_e": [0.05, 0.32], "change_of_Löwdin_charge_e": 0.21, "back_bonds_an_atom": {"before": 7.0, "kept": 7.0}, "kept_back_bonds": {"to": "Mo", "length_Å": [2.704, 2.717], "ICOHP_eV": [-2.13, -2.02], "ICOBI": [0.56, 0.526]}}, {"atoms": "4 Mo, bonded to 2 F of the added atoms", "rise_Å": 0.03, "Bader_charge_e": [-0.16, 0.71], "change_of_Löwdin_charge_e": 0.63, "back_bonds_an_atom": {"before": 5.0, "kept": 5.0}, "kept_back_bonds": {"to": "Mo", "length_Å": [2.644, 2.66], "ICOHP_eV": [-2.58, -2.22], "ICOBI": [0.743, 0.63]}}, {"atoms": "4 Mo, bonded to 4 F of the added atoms", "rise_Å": 0.36, "Bader_charge_e": [-0.16, 1.09], "change_of_Löwdin_charge_e": 0.89, "back_bonds_an_atom": {"before": 5.0, "kept": 5.0}, "kept_back_bonds": {"to": "Mo", "length_Å": [2.644, 2.779], "ICOHP_eV": [-2.58, -1.75], "ICOBI": [0.743, 0.501]}}], "broken_back_bonds_in_the_cell": 0, "the_cell's_net_and_summed_absolute_moments_μB": {"before": [0.0, 1.5]}}, "levels_eV": {"work_function_before_and_after": {"r²SCAN+rVV10": [4.2, 6.4], "RPBE": [3.93, 6.0], "rev-vdW-DF2": [4.35, 6.39]}, "its_change": {"r²SCAN+rVV10": 2.2, "RPBE": 2.07, "rev-vdW-DF2": 2.04}}, "other_structures": {"others_that_r²SCAN+rVV10_relaxed_to_within_0.01_to_0.2_eV_a_cell": 2, "some_with_other_sites_or_bonds (which needn't be the next lowest)": [{"r²SCAN+rVV10_energy_above_this_one_eV_a_cell": 1.68, "added_atoms": "9 F bonded to 2 Mo; 6 F bonded to 3 Mo; 1 F bonded to 1 Mo. Broken bonds of the surface's own: 2."}]}, "structure": {"about": "Relaxed in r²SCAN+rVV10, in Cartesian Å, and without its 32 deepest atoms.", "cell": [[10.891, 0.0, 0.0], [0.0, 8.893, 0.0], [0.0, 0.0, 28.0]], "added": ["F 2.39 4.45 12.66", "F 7.84 4.45 12.66", "F 5.12 4.45 12.66", "F 10.56 4.45 12.66", "F 5.03 0.00 12.34", "F 2.31 0.00 12.34", "F 10.48 0.00 12.34", "F 7.76 0.00 12.34", "F 1.16 6.41 11.69", "F 6.61 6.41 11.69", "F 9.33 6.41 11.69", "F 3.88 6.40 11.69", "F 3.88 2.49 11.69", "F 6.61 2.49 11.69", "F 9.33 2.49 11.69", "F 1.16 2.49 11.69"], "others": ["Mo 3.73 4.45 11.14", "Mo 6.45 4.45 11.14", "Mo 1.01 4.45 11.14", "Mo 9.18 4.45 11.14", "Mo 3.64 0.00 10.81", "Mo 6.37 8.89 10.81", "Mo 9.09 8.89 10.81", "Mo 0.92 0.00 10.81", "Mo 1.82 6.71 9.68", "Mo 9.99 6.71 9.68", "Mo 4.54 6.71 9.68", "Mo 7.27 6.71 9.68", "Mo 7.26 2.19 9.68", "Mo 4.54 2.19 9.68", "Mo 9.99 2.19 9.68", "Mo 1.82 2.19 9.68", "Mo 0.07 4.45 8.46", "Mo 2.79 4.45 8.46", "Mo 5.52 4.45 8.46", "Mo 8.24 4.45 8.46", "Mo 5.48 0.00 8.34", "Mo 8.20 8.89 8.34", "Mo 2.76 8.89 8.34", "Mo 0.03 8.89 8.34", "Mo 6.38 2.25 7.16", "Mo 0.93 6.65 7.16", "Mo 3.66 6.65 7.16", "Mo 6.38 6.65 7.16", "Mo 9.10 2.25 7.16", "Mo 9.10 6.65 7.16", "Mo 0.93 2.25 7.16", "Mo 3.66 2.25 7.16"]}, "notes_on_the_results": {"doubts": ["Of the starting surface: It's magnetic in r²SCAN+rVV10 (1.5 μB over all atoms) but hardly or not at all in RPBE, so that may be r²SCAN's known excess of magnetism."]}, "run_times": ["r²SCAN+rVV10 relaxation of the starting surface in our DFT code, with other functionals' single points (64 atoms): 2,673 s on 32 vCPUs (AMD EPYC).", "r²SCAN+rVV10 relaxations of a gas in our DFT code, with other functionals' single points, 7 runs (1 to 7 atoms): 29 to 1,851 s each on 8 vCPUs (AMD EPYC).", "relaxations with the treatment undone, on the learned potential PET-MAD-S (1.6): 41 s on 32 vCPUs (AMD EPYC 9755).", "r²SCAN+rVV10 relaxations of the surfaces that products leave behind, in our DFT code, with other functionals' single points, 2 runs (63 to 75 atoms): 2,198 to 12,381 s each on 32 vCPUs (AMD EPYC, AMD EPYC 9755).", "basin hopping on the learned potentials PET-MAD-XS and PET-MAD-S (1.6), 2 runs (80 atoms): 1,863 to 2,225 s each on 16 vCPUs (AMD EPYC).", "r²SCAN+rVV10 relaxations of a coverage's candidates in our DFT code, with other functionals' single points, 3 runs (80 atoms): 4,726 to 24,499 s each on 32 vCPUs (AMD EPYC, AMD EPYC 9755, Intel Xeon).", "relaxations with a learned potential, and not DFT (80 atoms): 1 s on one shared H100."]}